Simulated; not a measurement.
{"material": "amorphous SiO₂/largely crystalline HfO₂ with an oxide layer of 50% Cs and 50% Nb", "family": "dipole layers between amorphous silica and largely crystalline hafnia", "design": {"dopant": "Cs", "codopant": "Nb", "share": 50}, "added_cations_1e14_per_cm2": {"Cs": 3.63, "Nb": 3.63}, "method": "Learned potentials made this structure. NEP89 quenched the two films, and PET-MAD relaxed them, and then, with every mass set to 25 u, melted the middle of the stack at 5000 K, held it at 3200 K for 4.5 ps, cooled it to 1400 K in 9 ps and then to 100 K, and relaxed it. r²SCAN at 500 eV (PAW, Γ point, dipole correction) then relaxed it for up to 12 steps, towards 0.12 eV/Å. Atoms tagged 0 stayed where the potentials put them, and those tagged 2 moved as one body. The undoped stacks' and crystalline oxides' values were calculated beforehand in the DFT code, with the same PAW files. A threshold shift is the vacuum step of a blank, which is the same stack with a layer of HfO₂, less this stack's.", "check_against_measurements": "This method missed its check: for six elements, differences between mean shifts were 0.32 V off, where 0.25 was allowed and predicting no change gives 0.44. That supports a large change's direction, and not its size. The other quantities are unchecked. No measured shift was compared for Cs. No measured shift was compared for Nb.", "limits": "There is no silicon channel, gate metal or fixed charge, and the layer was put at the interface by hand. The potentials have no explicit long-range electrostatics. PET-MAD's energies favour large dipoles more than r²SCAN's do, so it probably exaggerates differences between layers. The slab's free faces can set its gap. The melt's height is fixed by an assumed volume for each oxide, which the added thickness mostly repeats.", "note": "This is one small glass. Its step scatters from glass to glass by 0.6 to 1.2 V, depending on the layer, so only the mean of many is a prediction. A state's shares are as the DFT code divides it among the atoms, and another division would give other shares.", "zero_of_the_shifts": "The blank only adds HfO₂ to HfO₂, which should shift nothing, yet its vacuum step lies 0.26 ± 0.05 V from that of the stack with no layer, for an unknown cause. So the zero of these shifts is unsure by about that much, and those from the blank were mostly more negative than the measured ones.", "threshold_shift_of_all_cells_V": {"mean": -1.12, "standard_error": 0.103, "cells": 126, "mean_from_the_stack_with_no_layer": -0.86}, "r2SCAN": {"vacuum_step_hafnia_less_silica_eV": 0.371, "slab_gap_eV": 3.419, "highest_filled_state_shares": {"O": 0.95, "Si": 0.0, "Hf": 0.05, "Cs": 0.0, "Nb": 0.0}, "lowest_empty_state_shares": {"O": 0.62, "Si": 0.31, "Hf": 0.0, "Cs": 0.05, "Nb": 0.01}, "threshold_shift_V": -2.011, "largest_force_left_eV_per_angstrom": 1.027, "dopants": {"Cs": {"effective_coordination_number": 4.44, "oxygen_bond_angstrom": 2.98, "share_of_its_oxygens_on_Si": 0.33, "share_of_its_oxygens_on_Hf": 0.47}, "Nb": {"effective_coordination_number": 4.32, "oxygen_bond_angstrom": 1.907, "share_of_its_oxygens_on_Si": 0.06, "share_of_its_oxygens_on_Hf": 0.78}}, "Si_O_Si_bridges": 47, "oxygens_on_one_Si": 2, "O_O_bonds": 0}, "HSE06_on_that_structure": {"vacuum_step_hafnia_less_silica_eV": 0.301, "slab_gap_eV": 4.419}, "structure_from_the_learned_potentials": {"cell_angstrom": [10.5, 10.5, 30.0], "elements": "O O Si O Si O Si O O O O Si O Si O O Si O O O O O O Si O O O O Si O O O Si Si Si O O Si O O Si O Si O O Si Si O O Si O Si Si O Si Si O O O O O O O O O O O Si O O Si Si O O Hf Hf O O O Hf Hf O O O O Hf Hf O Hf O Hf Hf O O O O O O O Hf Hf O O O O O O O O O Hf Hf O O O Hf Hf O O Hf O Hf O O O O Hf O Hf Hf O Hf Hf O O O O O Hf O Hf O O O Cs Nb O O Cs O O O Cs O Nb Nb O O O Nb O Cs O O", "tags": "00001100111011010101000000110000100001011011001110101111010001100100101011122122111212212221211121221111211112211212122221222111222112221212122111111111111111111111", "positions_angstrom": [[2.664, 7.051, 7.396], [5.564, 3.476, 7.867], [6.219, 0.589, 6.897], [2.446, 10.055, 8.807], [4.125, 4.373, 11.661], [7.428, 10.147, 10.251], [6.163, 3.412, 6.366], [1.375, 8.033, 5.363], [7.428, 10.022, 13.0], [6.659, 6.66, 9.978], [10.413, 7.355, 12.367], [8.824, 4.387, 7.184], [4.772, 5.9, 11.725], [6.107, 2.414, 12.531], [7.292, 1.156, 8.009], [0.868, 5.755, 10.448], [5.41, 6.345, 5.873], [4.088, 7.248, 9.686], [6.736, 7.254, 5.564], [9.806, 8.574, 19.046], [0.376, 8.959, 7.614], [8.032, 5.595, 7.864], [9.531, 3.603, 8.425], [0.558, 3.048, 8.447], [3.46, 4.846, 8.445], [6.916, 9.828, 6.162], [7.369, 3.294, 11.916], [8.676, 2.0, 10.167], [0.179, 8.973, 6.016], [4.008, 6.889, 5.179], [3.392, 2.081, 8.467], [5.607, 4.732, 5.549], [1.045, 4.277, 11.036], [7.649, 8.38, 6.354], [3.836, 6.4, 8.323], [9.908, 4.815, 6.044], [5.872, 1.86, 5.9], [8.022, 0.873, 13.77], [5.21, 6.528, 7.472], [0.869, 8.485, 10.181], [8.869, 2.704, 11.601], [7.77, 8.082, 7.965], [5.323, 7.139, 10.749], [9.208, 6.998, 9.885], [9.162, 8.438, 5.717], [3.307, 0.58, 7.845], [7.926, 6.812, 8.95], [1.981, 1.749, 18.831], [10.137, 3.752, 11.777], [0.934, 4.253, 5.938], [2.479, 4.309, 11.884], [4.21, 3.451, 8.731], [8.324, 0.659, 9.31], [5.741, 1.002, 11.721], [0.778, 9.591, 9.003], [6.531, 10.033, 11.594], [0.987, 2.714, 5.317], [4.551, 3.575, 10.316], [1.383, 4.032, 7.468], [1.86, 5.415, 5.305], [4.829, 0.07, 7.593], [1.214, 3.104, 9.912], [9.846, 10.46, 9.296], [2.594, 0.757, 6.39], [7.766, 3.491, 6.385], [2.022, 6.819, 21.01], [0.278, 0.039, 5.509], [2.464, 6.873, 5.776], [5.644, 8.617, 11.493], [0.528, 1.597, 7.698], [0.045, 7.167, 10.819], [1.073, 1.298, 6.168], [5.123, 6.556, 17.268], [5.642, 3.082, 17.314], [8.546, 5.279, 20.673], [2.434, 8.676, 24.4], [0.964, 8.679, 23.007], [4.869, 0.014, 21.168], [8.934, 8.688, 22.8], [2.436, 1.674, 24.4], [8.612, 8.546, 20.747], [9.957, 1.625, 19.312], [7.418, 6.946, 20.917], [1.288, 10.428, 24.821], [10.04, 3.459, 21.092], [2.435, 5.172, 24.398], [10.352, 3.426, 23.285], [2.195, 3.347, 20.87], [7.688, 5.178, 24.384], [3.733, 6.925, 24.77], [5.098, 6.927, 23.295], [3.372, 1.674, 20.715], [3.732, 10.426, 24.775], [4.829, 6.89, 21.197], [7.157, 10.387, 17.452], [10.334, 3.117, 17.17], [8.935, 1.677, 22.802], [2.969, 3.974, 16.617], [0.967, 5.175, 23.002], [5.096, 10.427, 23.297], [3.322, 5.151, 20.722], [9.916, 5.334, 19.149], [4.622, 1.564, 19.106], [8.428, 8.044, 16.232], [3.68, 8.681, 22.814], [3.863, 1.106, 16.212], [10.112, 10.325, 21.129], [1.847, 5.063, 19.168], [3.642, 6.804, 19.272], [6.21, 8.678, 23.001], [5.099, 3.426, 23.294], [0.639, 3.374, 19.375], [7.535, 3.521, 20.945], [6.212, 1.675, 23.008], [10.002, 6.975, 21.097], [10.353, 6.927, 23.283], [3.379, 8.556, 20.625], [8.985, 6.93, 24.753], [6.542, 10.425, 24.819], [7.687, 8.678, 24.386], [8.938, 5.179, 22.799], [5.777, 6.999, 19.242], [1.288, 3.427, 24.821], [8.983, 10.43, 24.763], [3.684, 1.674, 22.814], [7.163, 1.767, 19.267], [0.755, 10.447, 19.467], [10.34, 10.352, 17.361], [7.69, 1.676, 24.39], [10.35, 10.43, 23.287], [3.732, 3.422, 24.77], [6.03, 3.427, 19.46], [8.58, 1.731, 20.74], [6.212, 5.178, 23.0], [6.543, 3.43, 24.816], [1.29, 6.924, 24.816], [4.813, 3.401, 21.168], [8.983, 3.428, 24.756], [6.106, 10.475, 19.428], [3.684, 5.173, 22.814], [3.314, 5.723, 17.602], [0.966, 1.678, 23.005], [6.544, 6.929, 24.814], [7.579, 10.351, 20.815], [0.537, 5.725, 14.779], [0.886, 6.832, 19.35], [8.765, 0.767, 15.181], [9.11, 1.535, 12.727], [5.249, 9.15, 15.573], [4.788, 8.932, 19.159], [1.747, 8.649, 19.304], [6.733, 1.871, 13.943], [1.034, 9.956, 12.961], [1.05, 1.488, 15.171], [8.575, 9.213, 17.526], [3.902, 2.442, 17.336], [6.937, 5.233, 19.124], [4.869, 3.432, 12.783], [4.238, 4.418, 18.989], [10.258, 1.486, 16.323], [2.315, 10.468, 20.808], [7.429, 4.964, 16.143], [7.287, 8.479, 18.973], [1.5, 6.779, 17.486]]}, "structure_after_r2SCAN": {"cell_angstrom": [10.5, 10.5, 30.0], "elements": "O O Si O Si O Si O O O O Si O Si O O Si O O O O O O Si O O O O Si O O O Si Si Si O O Si O O Si O Si O O Si Si O O Si O Si Si O Si Si O O O O O O O O O O O Si O O Si Si O O Hf Hf O O O Hf Hf O O O O Hf Hf O Hf O Hf Hf O O O O O O O Hf Hf O O O O O O O O O Hf Hf O O O Hf Hf O O Hf O Hf O O O O Hf O Hf Hf O Hf Hf O O O O O Hf O Hf O O O Cs Nb O O Cs O O O Cs O Nb Nb O O O Nb O Cs O O", "tags": "00001100111011010101000000110000100001011011001110101111010001100100101011122122111212212221211121221111211112211212122221222111222112221212122111111111111111111111", "positions_angstrom": [[2.664, 7.051, 7.396], [5.564, 3.476, 7.867], [6.219, 0.589, 6.897], [2.446, 10.055, 8.807], [4.117, 4.269, 11.681], [7.346, 10.037, 10.122], [6.163, 3.412, 6.366], [1.375, 8.033, 5.363], [7.371, 9.783, 12.802], [6.627, 6.593, 9.951], [10.394, 7.468, 12.339], [8.824, 4.387, 7.184], [4.76, 5.809, 11.75], [6.08, 2.23, 12.534], [7.292, 1.156, 8.009], [0.758, 5.673, 10.567], [5.41, 6.345, 5.873], [4.042, 7.182, 9.709], [6.736, 7.254, 5.564], [8.932, 6.549, 18.754], [0.376, 8.959, 7.614], [8.032, 5.595, 7.864], [9.531, 3.603, 8.425], [0.558, 3.048, 8.447], [3.46, 4.846, 8.445], [6.916, 9.828, 6.162], [7.359, 3.132, 11.996], [8.682, 1.867, 10.258], [0.179, 8.973, 6.016], [4.008, 6.889, 5.179], [3.392, 2.081, 8.467], [5.607, 4.732, 5.549], [1.0, 4.187, 11.11], [7.649, 8.38, 6.354], [3.836, 6.4, 8.323], [9.908, 4.815, 6.044], [5.872, 1.86, 5.9], [7.918, 0.502, 13.746], [5.21, 6.528, 7.472], [0.93, 8.368, 10.103], [8.862, 2.512, 11.734], [7.77, 8.082, 7.965], [5.291, 7.04, 10.744], [9.187, 6.989, 9.885], [9.162, 8.438, 5.717], [3.307, 0.58, 7.845], [7.91, 6.808, 8.954], [0.907, -0.443, 18.432], [10.138, 3.564, 11.866], [0.934, 4.253, 5.938], [2.476, 4.215, 11.89], [4.21, 3.451, 8.731], [8.319, 0.586, 9.316], [5.681, 0.89, 11.616], [0.789, 9.547, 9.02], [6.454, 9.914, 11.472], [0.987, 2.714, 5.317], [4.555, 3.543, 10.305], [1.383, 4.032, 7.468], [1.86, 5.415, 5.305], [4.829, 0.07, 7.593], [1.193, 3.079, 9.916], [9.849, 10.398, 9.303], [2.594, 0.757, 6.39], [7.766, 3.491, 6.385], [1.206, 4.745, 20.722], [0.278, 0.039, 5.509], [2.464, 6.873, 5.776], [5.529, 8.532, 11.415], [0.528, 1.597, 7.698], [0.023, 7.168, 10.833], [1.073, 1.298, 6.168], [4.312, 4.586, 16.979], [5.204, 1.164, 16.991], [7.707, 3.285, 20.42], [1.602, 6.65, 24.106], [0.132, 6.652, 22.713], [4.088, -1.893, 20.856], [8.103, 6.661, 22.505], [1.604, -0.352, 24.106], [7.768, 6.526, 20.464], [9.004, -0.36, 18.856], [6.582, 4.959, 20.645], [0.457, 8.401, 24.527], [9.218, 1.386, 20.823], [1.603, 3.146, 24.104], [9.52, 1.399, 22.99], [1.434, 1.243, 20.527], [6.857, 3.151, 24.09], [2.901, 4.898, 24.476], [4.266, 4.9, 23.0], [2.618, -0.415, 20.393], [2.9, 8.399, 24.481], [3.988, 4.826, 20.898], [6.312, 8.441, 17.143], [9.98, 1.466, 17.115], [8.103, -0.35, 22.508], [2.548, 1.992, 16.124], [0.135, 3.148, 22.707], [4.264, 8.4, 23.003], [2.559, 3.097, 20.411], [9.083, 3.35, 18.908], [3.737, -0.458, 18.624], [7.652, 6.228, 15.848], [2.849, 6.654, 22.52], [3.6, -0.735, 15.505], [9.271, 8.396, 20.827], [1.058, 3.017, 18.891], [2.825, 4.745, 18.968], [5.378, 6.651, 22.707], [4.267, 1.399, 23.0], [-0.129, 1.339, 19.173], [6.732, 1.512, 20.662], [5.381, -0.352, 22.714], [9.188, 4.97, 20.821], [9.522, 4.9, 22.989], [2.496, 6.477, 20.343], [8.154, 4.903, 24.458], [5.71, 8.398, 24.525], [6.856, 6.651, 24.092], [8.107, 3.152, 22.505], [4.942, 5.005, 18.934], [0.456, 1.4, 24.527], [8.152, 8.403, 24.468], [2.853, -0.353, 22.52], [6.269, -0.263, 19.054], [-0.099, 8.381, 19.168], [9.448, 8.324, 17.04], [6.858, -0.351, 24.096], [9.518, 8.403, 22.993], [2.901, 1.395, 24.476], [5.263, 1.449, 19.18], [7.759, -0.303, 20.438], [5.381, 3.151, 22.706], [5.711, 1.403, 24.521], [0.459, 4.897, 24.521], [4.008, 1.361, 20.849], [8.151, 1.402, 24.461], [5.28, 8.44, 19.136], [2.852, 3.146, 22.52], [2.531, 3.682, 17.277], [0.134, -0.349, 22.711], [5.712, 4.902, 24.52], [6.752, 8.308, 20.507], [-0.29, 6.169, 14.58], [0.073, 4.752, 19.083], [8.447, 0.008, 15.16], [9.058, 1.365, 12.884], [4.713, 6.989, 15.148], [3.923, 6.906, 18.936], [0.881, 6.582, 19.036], [6.65, 1.557, 13.909], [1.925, 9.751, 12.959], [0.84, -0.539, 15.516], [7.749, 7.304, 17.262], [3.533, 0.494, 16.764], [6.148, 3.257, 18.873], [4.849, 3.278, 12.771], [3.465, 2.375, 18.634], [9.899, -0.262, 16.483], [1.514, 8.422, 20.474], [7.55, 3.134, 16.31], [6.425, 6.494, 18.647], [0.677, 4.733, 17.226]]}, "run_times": ["melt and quench of 2 cells with the learned potential PET-MAD, 64 runs (164 atoms): 2,175 to 7,073 s each on 4 vCPUs (AMD EPYC, Intel Xeon).", "r²SCAN relaxation, 127 runs (164 atoms): 113 to 1,420 s each on 16 vCPUs (AMD EPYC, Intel Xeon).", "HSE06 single point, 4 runs (164 atoms): 481 to 994 s each on 16 vCPUs (AMD EPYC, Intel Xeon)."]}